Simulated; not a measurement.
{"formula": "SrTiSi2O7", "space_group": "C2", "property": "band gap under pressure", "method": {"name": "r²SCAN, from cells of slightly less and more volume with the shape and atoms relaxed, at 0 K", "program": "dft", "known_error": "In our tests of r²SCAN on nine mostly stiff crystals without moments, the gap's dE/d ln V was on average 1.0 eV from the measured one and its dE/dP 7 meV per GPa, though a soft crystal's error per GPa can be many times that."}, "notes": ["The remaining notes are on the crystal's structure and ground state.", "In a wide-gap oxide of Ti, V, Nb, Ta, Mo or W, the gap in r²SCAN is typically 0 to 15% below the measured edge of absorption, by our tests."], "caution": "Some of these results are doubtful; see the notes after them.", "values": {"gap_slope_with_pressure_meV_per_GPa": null, "gap_slope_with_log_volume_eV": null, "least_direct_gap_slope_with_log_volume_eV": -5.77, "hydrostatic_bulk_modulus_GPa": 142}, "structure": {"cell": {"a": 6.864, "b": 8.371, "c": 4.607, "beta": 99.07}, "sites": [["Sr", "2a", 0, 0, 0], ["Ti", "2a", 0, 0.5924, 0], ["Si", "4c", 0.213, 0.2688, 0.4289], ["O", "2b", 0, 0.1934, 0.5], ["O", "4c", 0.1358, 0.774, 0.2694], ["O", "4c", 0.1644, 0.4338, 0.2402], ["O", "4c", 0.2075, 0.6339, 0.7809]], "relaxed_in": "r²SCAN", "starting_structure": "a calculated one from the Alexandria database"}, "ground_state": {"method": "r²SCAN", "program": "dft", "energy_above_hull_meV_per_atom": 59, "band_gap_eV": 3.33, "magnetic_order": "none"}, "notes_on_the_results": {"notes": ["With 2% less and more volume (steps of 0.02 in ln V), and the shape and atoms relaxed, the pressure changes by +2.87 and −2.80 GPa, which is a bulk modulus of 142 GPa. Each 1% of volume changes a by 0.22%, b by 0.55% and c by 0.27%, and the angles too.", "The r²SCAN gap changes by +114 meV when squeezed and by −127 meV when stretched. Those make no single slope, as the bottom of the conduction bands moves to another k-point when squeezed. The squeezed side alone gives a dE/d ln V of −5.72 eV and the stretched side −6.33, and neither counts as a result.", "The least direct gap changes by +113 meV when squeezed and by −118 meV when stretched, so its dE/d ln V is −5.77 eV and its dE/dP is 40.7 meV per GPa.", "The remaining notes are on the crystal's structure and ground state.", "Another structure of this formula, one from the Materials Project in space group Cmcm, lies 46 meV per atom below the crystal."]}, "run_times": {"this_property": ["r²SCAN relaxation in a fixed cell, 9 runs (11 atoms, 324 k-points): from 6 s (4 steps) to 28 s (6 steps) on 16 vCPUs, summing to 1.9 min.", "r²SCAN single point with band energies, 3 runs (11 atoms, 75 k-points, bands at 72 k-points): 13 to 19 s each on 4 vCPUs (Intel Xeon), summing to 51 s.", "Together these used 35 vCPU-minutes."]}}